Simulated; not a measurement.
{"formula": "MnSnO3", "space_group": "R-3", "property": "quasiparticle band gap", "method": {"name": "G₀W₀ from r²SCAN, without phonons or spin–orbit coupling, but for the values that name the coupling", "program": "VASP 6.6.1", "known_error": "In our tests on 16 magnetic insulators of 3d metals, G₀W₀ from r²SCAN missed the measured gap, mostly an optical one, by 0.35 eV on average and by 1.1 at worst, and was usually too narrow."}, "notes": ["The d orbitals of Mn are filled as in the ground state, but neither r²SCAN nor G₀W₀ has a U.", "Excitations within a partly filled d shell can absorb light far below this gap.", "VASP gives the quasiparticle levels, in the ground state's magnetic order, and our own scripts extrapolate them in k-points and basis and interpolate them between k-points.", "Coordinates of k are in the reciprocal axes of the conventional cell.", "The remaining notes are on the crystal's structure and ground state.", "r²SCAN+U can choose the wrong magnetic order, or give one to a crystal that really has none."], "structure": {"cell": {"a": 5.371, "c": 14.531}, "sites": [["Mn", "6c", 0, 0, 0.1376], ["Sn", "6c", 0, 0, 0.3486], ["O", "18f", 0.0172, 0.3089, 0.254]], "relaxed_in": "r²SCAN+U (U = 1.7 eV on Mn)", "starting_structure": "a measured one from the Crystallography Open Database"}, "values": {"band_gap_eV": 2.52, "gap_type": "indirect", "valence_top_at": "near k = (0, 0, 0.44)", "conduction_bottom_at": "Γ", "least_direct_gap_eV": 2.6, "least_direct_gap_at": "Γ", "numerical_error_eV": 0.06, "band_gap_with_spin_orbit_eV": 2.52, "band_gap_in_r²SCAN_eV": 1.01, "quasiparticle_weight_at_valence_top": 0.73, "quasiparticle_weight_at_conduction_bottom": 0.82}, "ground_state": {"method": "r²SCAN+U", "program": "our DFT code", "energy_above_hull_meV_per_atom": 1, "band_gap_eV": 1.55, "band_gap_with_spin_orbit_eV": 1.55, "magnetic_order": "antiferromagnetic"}, "notes_on_the_results": {"notes": ["At their nearest, the two edges' k-points lie 0.19 Å⁻¹ apart.", "By their charge within the atoms' spheres, at the nearest k-points that were calculated, the states at the top are 61% Mn d and 29% O p, and those at the bottom 21% O s and 18% Sn s. At the k-points that were calculated, the lowest empty level with 35% or more of its charge in d orbitals lies 3.20 eV above the bottom. It has 43% in them, with most on Mn. In r²SCAN that margin is 2.39 eV. The bands are mixed, so counting d levels from another share moves G₀W₀'s margin, to 3.77 eV from 50%. In these runs r²SCAN's own gap is 1.01 eV. The electrons' permittivity ε∞, in the RPA on r²SCAN's orbitals, is 4.3 on the finest mesh, and 4.9 on the one before. The quasiparticles' weights Z are 0.73 at the top and 0.82 at the bottom.", "Convergence: meshes of 4, 8 and 25 k-points, with the screening and the empty bands cut off at 100 eV, put the two edge states 2.37 eV apart. Extrapolating the mesh changes that by +0.01 eV, and extrapolating the basis by +0.15 eV. These steps are numerical, and only their sum is G₀W₀'s gap. The basis's effect was found on a coarse mesh, with cutoffs of up to 400 eV, and carried to these states by a fit on their orbitals. The gap's numerical error is about ±0.06 eV, mostly from the basis.", "With spin–orbit coupling and the spins along c, the gap is 2.52 eV and the lowest empty d level lies 3.20 eV above the bottom. The shifts are those of like states in self-consistent r²SCAN+U, at the edges' k-points and others near them in energy. That run has a U of 4 eV, starts from the collinear filling of the d orbitals, and tries no other."]}, "run_times": {"this_property": ["Our DFT code, r²SCAN+U single point with band energies (10 atoms, 7×7×7 k-mesh, bands at 4 k-points, spin-polarised): 8 s on 16 vCPUs (AMD EPYC)."]}}